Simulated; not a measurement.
{"formula": "HfPd6Sb", "space_group": "P4/mmm", "property": "optical response and colour of a metal", "method": {"name": "r²SCAN", "program": "dft", "known_error": "In our tests on 21 metals, its reflectance near 633 nm missed the measured one by 4 percentage points in the median, but by 19 to 28 in copper, TiN and AuAl₂, and in an earlier test by 38 in VN."}, "notes": ["The spectrum is that of independent particles, without local fields or spin–orbit coupling. The free electrons' damping isn't calculated, but taken as 0.1 eV. The transitions between bands are smeared by 0.1 eV, and their lifetimes, which would smooth peaks and dips, are left out.", "A reflectance is a flat surface's at normal incidence, and the colour is that of its mirror reflection in daylight. They and ε are means over polarisations. The film is free-standing and has that mean ε, and the sunlight is AM1.5G. The sphere is far smaller than the wavelength, and a value for a range is a mean over photon energy.", "The lowest plasmon is taken as the first energy at which ε₁ rises through zero with an ε₂ under 2, or under 5 if that zero is sharp. The strongest peak of energy loss can lie far higher. Over 8 eV ε₁ often grazes zero, so the plasmon can be many eV wide, and another zero could have counted. Its energy hasn't been tested against measurement."], "structure": {"cell": {"a": 5.676, "c": 3.979}, "sites": [["Hf", "1a", 0, 0, 0], ["Pd", "2f", 0, 0.5, 0], ["Pd", "4k", 0.2445, 0.2445, 0.5], ["Sb", "1c", 0.5, 0.5, 0]], "relaxed_in": "r²SCAN", "starting_structure": "a calculated one from the Alexandria database"}, "values": {"unscreened_plasma_energy_of_free_electrons_eV": 3.44, "least_unscreened_plasma_energy_over_polarisations_eV": 2.71, "polarisation_of_plasmon_and_onset": "across c", "lowest_plasmon_eV": 9.67, "interband_onset_eV": null, "reflectance_percent": {"450 nm": 60, "550 nm": 56, "633 nm": 54, "650 nm": 55}, "permittivity_at_633_nm": {"ε1": 7.7, "ε2": 27}, "interband_ε2": {"0.5 eV": 17, "0.75 eV": 25, "1 eV": 27, "1.25 eV": 30, "1.5 eV": 30, "2 eV": 26, "3 eV": 18, "5 eV": 8.8}, "colour_CIELAB": {"L*": 79, "a*": 0, "b*": -3, "C*": 3}, "sunlight_absorbed_by_an_opaque_piece_percent": 44, "daylight_through_a_10_nm_film_percent": 16, "width_of_hyperbolic_range_eV": 0.0, "absorption_of_a_small_sphere_in_water_um2_per_um3": {"400 to 700 nm": 10, "700 to 1350 nm": 3.6}, "mean_interband_ε2_from_800_to_2500_nm": 27}, "ground_state": {"method": "r²SCAN", "program": "dft", "energy_above_hull_meV_per_atom": 45, "magnetic_order": "none"}, "notes_on_the_results": {"notes": ["The free electrons' plasma energy is 3.44 eV (3.8 across c and 2.7 along c). The plasmon is given for light polarised across c, where the crystal conducts best. That polarisation's ε₁ first rises through zero at 0.62 eV, but with an ε₂ of 22 that is too damped to count as a plasmon. The lowest zero that is sharp, or has little loss, is the plasmon at 9.67 eV.", "Up to 8 eV, the mean ε₂ of the transitions between bands has a local peak of 32 at 1.4 eV. For light polarised across c, the ε₂ of the transitions between bands is already over 1 at 0.3 eV, the lowest energy that is looked at, so no onset is given. A clear window, in which it stays under 1 just above the plasmon, is looked for only where the plasmon lies under 5 eV.", "At 633 nm, depending on the polarisation, it reflects 57% across c and 49% along c, a contrast of 7 points by the unrounded values.", "The absorption of a small sphere of it in water has no strong, clear peak between 0.5 and 5 eV, but rises to 58 μm² per μm³ by 5 eV. The sphere's plasmon needs ε₁ near −3.5 and a small ε₂.", "From 0.38 eV to 0.62 eV, ε₁ is negative for one polarisation and positive for another, and that is the widest of several such stretches. But to count as hyperbolic it has to be larger in size than ε₂ in both, and no such range is 0.05 eV wide. Within that stretch it comes nearest at 0.50 eV, where ε is −21 + 25i across c and 22 + 28i along c."]}, "run_times": {"this_property": ["r²SCAN single point with independent-particle optics (8 atoms, 448 k-points, 112-point k-mesh for the optics, 150 bands, k·p interpolation between the k-points): 75 s on 4 vCPUs (AMD EPYC)."]}}